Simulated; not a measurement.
{"formula": "Y5Si3", "space_group": "I4/mcm", "property": "relaxed structure and formation energy", "method": {"name": "r²SCAN", "program": "dft", "known_error": "On alloys and other crystals with few anions or none in our tests, it missed measured formation enthalpies by 0.05 eV per atom and volumes by 1.5% on average. Its competing phases and elements may have used any of our builds. Put on one zero, their energies agreed within 0.13 meV per atom in nine of ten, but about one magnetic run in fifty ended in another state."}, "notes": ["A learned potential took the relaxation's first steps, and DFT finished it. No distortion of lower symmetry was looked for, except any that an order of spins or orbitals brings, so the crystal may be unstable against one.", "The hull is built from a list of measured and predicted phases of these elements, in the same method. Most of those were relaxed by a learned potential and then loosely by DFT, which in a few left the potential's cell as it was.", "In our tests the cohesive energies of 22 transition metals missed by 0.4 eV per atom on average, and a compound carries its elements' errors in proportion.", "The states at the Fermi level are averaged over about 0.1 eV.", "A label such as Y1 counts that element's sites, in the structure's order.", "The formation energy is relative to hcp Y (ferromagnetic in r²SCAN, unlike the real metal; the moments lower that metal by about 40 meV per Y atom) and diamond Si.", "r²SCAN can give a metal moments that are too large, or that the real one lacks, and can choose the wrong order."], "values": {"formation_energy_eV_per_atom": -0.711, "energy_above_hull_meV_per_atom": 73, "cohesive_energy_eV_per_atom": 5.04, "band_gap_eV": 0.0, "states_at_fermi_level_per_eV_per_atom": 0.64, "unenhanced_sommerfeld_coefficient_mJ_per_K2_per_mol_of_atoms": 1.5, "density_g_per_cm3": 4.52, "volume_Å3_per_atom": 24.26, "magnetic_order": "ferromagnetic", "kind_of_order_is_decided_in_this_method": true, "net_moment_μB_per_formula_unit": 2.9, "dimensions_of_bonding": 3, "is_polar": false, "nearest_neighbours_Å": {"Y–Si": 2.96}, "neighbours": {"Y1": "4 Si at 2.96 Å and 10 Y (2 at 2.99 and 8 at 3.73 Å)", "Y2": "6 Si at 2.99 to 3.45 Å and 9 Y at 3.33 to 3.73 Å", "Si1": "8 Y at 2.99 Å and 2 Si at 2.99 Å", "Si2": "10 Y at 2.96 to 3.45 Å"}, "lowest_mixture_of_other_formulas": [{"formula": "Y3Si2", "space_group": "P4/mbm", "share_of_atoms": 0.938, "formation_energy_eV_per_atom": -0.778, "structure_is_by_analogy": true}, {"formula": "Y", "share_of_atoms": 0.062}], "energy_above_that_mixture_meV_per_atom": 19}, "measured": ["Measured on Y5Si3 (P63/mcm): Sommerfeld coefficient 2.77 mJ/(K²·mol of atoms) (low-temperature specific heat).", "Measured on Y5Si3 (P63/mcm): band gap 0 eV (a metal, no gap).", "Measured on Y5Si3 (Mn5Si3 type, P63/mcm): density 4.46 g/cm³.", "Measured on Y5Si3 (D8_8, P63/mcm): density 4.5 g/cm³.", "Measured on Y5Si3 (P63/mcm): density 4.56 g/cm³ (X-ray)."], "structure": {"cell": {"a": 11.4, "c": 5.974}, "sites": [["Y", "4b", 0, 0.5, 0.25], ["Y", "16k", 0.0818, 0.2116, 0], ["Si", "4a", 0, 0, 0.25], ["Si", "8h", 0.1588, 0.6588, 0]], "relaxed_in": "r²SCAN", "before_relaxation": {"source": "a calculated one from the Alexandria database", "space_group": "I4/mcm", "cell": {"a": 11.398, "c": 5.938}, "sites": [["Y", "4b", 0, 0.5, 0.25], ["Y", "16k", 0.083, 0.2117, 0], ["Si", "4a", 0, 0, 0.25], ["Si", "8h", 0.1591, 0.6591, 0]]}}, "notes_on_the_results": {"notes": ["The crystal lies 73 meV per atom above another structure of this formula, one from the Materials Project in space group P6_3/mcm. That structure has a formation energy of −0.784 eV per atom and 24.8 Å³ per atom, and is listed with 16 atoms in its primitive cell. On its own mesh of k-points, that structure's gap is zero in r²SCAN. The Materials Project or the COD lists a sample in that space group."]}, "run_times": {"relaxation_and_ground_state": ["The learned potential PET-MAD, first guess at the structure, which DFT may not use (16 atoms): 11 s on 4 vCPUs (AMD EPYC).", "r²SCAN single point, 5 runs (16 atoms): from 11 s (81 k-points, light settings) to 31 s (24 k-points, spin-polarised) on 4 vCPUs (AMD EPYC), summing to 2.0 min.", "r²SCAN single point, 10 runs (spin-polarised): from 15 s (16 atoms, 81 k-points, light settings) to 55 s (32 atoms, 160 k-points) on 16 vCPUs (AMD EPYC), summing to 3.7 min.", "r²SCAN relaxation, 2 runs (spin-polarised): 31 s (16 atoms, 160 k-points, 5 steps) and 34 s (32 atoms, 72 k-points, 4 steps) on 16 vCPUs (AMD EPYC).", "r²SCAN single point with band energies (16 atoms, 320 k-points, bands at 82 k-points, spin-polarised): 41 s on 16 vCPUs (AMD EPYC).", "Together these used 96 vCPU-minutes."]}}